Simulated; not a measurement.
{"material": "VIr₃ on diamond(001)", "family": "contacts to diamond", "design": {"semiconductor": "diamond", "face": "(001)", "contact": "VIr3", "termination": null}, "name": "VIr₃ on diamond(001)", "semiconductor": "diamond", "semiconductor_face": "(001)", "contact": "VIr3", "contact_structure": "relaxed from COD 1538096", "contact_space_group": "Pm-3m", "spin": "none, so any magnetic order is left out", "terminating_element": null, "segregated_element": null, "method": "Periodic cells of alternating semiconductor and contact, each with two interfaces and its own orientation of the contact, which takes the strain. The learned potential PET-MAD chose each cell's endings and arrangement. Our DFT code then relaxed all but the semiconductor's middle in r²SCAN (PAW, 480 eV). A barrier joins r²SCAN's Fermi level to the bulk's HSE06 band edges through the electrostatic potential in that middle, with spin–orbit coupling in the valence edge. It and the interface energy are means of the cell's two interfaces. The interface energy is against the bulk semiconductor and the strained contact, whose strain energy is the learned potential's, at the chemical potentials given, which are in the middle of any range that is left free, and against the pure element for any added atoms. That with no reservoir has each cell at the potentials that favour it least, of those that the two crystals allow. A relaxation has settled once its forces are under 0.12 eV/Å and the next step promises under 0.03 eV, or once they are under 0.35 eV/Å and two steps have gained under 0.03 eV.", "check_against_measurements": {"summary": "This method failed its comparison with measurements on such contacts. Against published hole barriers of 38 contacts on bare or terminated diamond, it was 0.62 eV off (root mean square), and 0.31 eV too high on average. The difference between two contacts or terminations was 0.66 eV off, which ties with the 0.67 eV of predicting none. Compounds and interface energies are unchecked. That comparison came before terminated faces were made to keep their order, and a rerun of most of those cases was no better. The calculated gap is 5.30 eV, against a measured 5.47 (as quoted by Baumann and Nemanich, Journal of Applied Physics 83, 2072, 1998). So these values are this method's, and aren't known to be a real contact's.", "properties": {}}, "notes": ["with one cell, the barrier is that of the arrangement found, and another search could give a different one", "every interface is clean and at 0 K; the search lets the outer 3 to 4 Å of each crystal mix, which for a reactive metal can take up most or all of the contact, as that may be only 11 Å thick", "the search is short and can miss the lowest arrangement, and the barriers have no image lowering or band bending", "the k-mesh is shifted to leave out the zone's centre, so states at a band's very edge aren't sampled; a negative barrier means that the Fermi level lies in the band, and its size is rough", "VASP supplied the band edges' small steps from the k-mesh to the true extrema, and the spin–orbit shift"], "electron_barrier_eV": 4.06, "hole_barrier_eV": 1.23, "hse06_band_gap_eV": 5.3, "interface_energy_J_per_m2": 4.45, "interface_energy_with_no_reservoir_J_per_m2": 4.85, "values_are": "means over the cells", "cells_without_a_result": 0, "barrier_standard_error_eV": 0.14, "barrier_standard_error_is": "from the 0.14 eV by which such a contact's cells usually scatter", "chemical_potentials_against_the_elements_eV": {"C": 0.0, "V": -1.07, "Ir": -0.36}, "cells": [{"contact_face": "(100)", "contact_strains_percent": [-0.9, -0.9], "area_angstrom2": 57.1, "formula": "C210Ir40V16", "electron_barrier_eV": 4.06, "hole_barrier_eV": 1.23, "interface_energy_J_per_m2": 4.45, "k_mesh": [4, 4, 1], "largest_force_eV_per_angstrom": 0.298, "relaxation_settled": true, "thickest_mixed_layer_angstrom": 0.0, "contact_atoms": 56, "contact_atoms_over_3.6_angstrom_from_the_semiconductors": 33, "structure_from_the_learned_potential": {"lattice_angstrom": [[7.553, 0.0, 0.0], [0.0, 7.553, 0.0], [-2.487, 0.004, 34.586]], "species": ["Ir", "Ir", "Ir", "Ir", "Ir", "Ir", "Ir", "Ir", "V", "V", "V", "Ir", "Ir", "Ir", "Ir", "V", "C", "C", "C", "C", "C", "C", "C", "C", "C", "C", "C", "C", "C", "C", "C", "C", "C", "C", "C", "C", "C", "C", "C", "C", "C", "C", "C", "C", "C", "C", "C", "C", "C", "C", "C", "C", "C", "C", "C", "C", "C", "C", "C", "C", "C", "C", "C", "C", "C", "C", "C", "C", "C", "C", "C", "C", "C", "C", "C", "C", "C", "C", "C", "C", "C", "C", "C", "C", "C", "C", "C", "C", "C", "C", "C", "C", "C", "C", "C", "C", "C", "C", "C", "C", "C", "C", "C", "C", "C", "C", "C", "C", "C", "C", "C", "C", "C", "C", "C", "C", "C", "C", "C", "C", "C", "C", "C", "C", "C", "C", "C", "C", "C", "C", "C", "C", "C", "C", "C", "C", "C", "C", "C", "C", "C", "C", "C", "C", "C", "C", "C", "C", "C", "C", "C", "C", "C", "C", "C", "C", "C", "C", "C", "C", "C", "C", "C", "C", "C", "C", "C", "C", "C", "C", "C", "C", "C", "C", "C", "C", "C", "C", "C", "C", "C", "C", "C", "C", "C", "C", "C", "C", "C", "C", "C", "C", "C", "C", "C", "C", "C", "C", "C", "C", "C", "C", "C", "C", "C", "C", "C", "C", "C", "C", "C", "C", "C", "C", "C", "C", "C", "C", "C", "C", "C", "C", "C", "C", "C", "C", "Ir", "Ir", "Ir", "Ir", "V", "V", "V", "V", "Ir", "Ir", "Ir", "Ir", "Ir", "Ir", "Ir", "Ir", "V", "V", "V", "V", "Ir", "Ir", "Ir", "Ir", "Ir", "Ir", "Ir", "Ir", "Ir", "Ir", "Ir", "Ir", "V", "V", "V", "V", "Ir", "Ir", "Ir", "Ir"], "cartesian_positions_angstrom": [[7.554, 0.668, -13.528], [0.001, 4.358, -13.525], [1.919, 6.292, -13.516], [5.636, 6.293, -13.514], [3.778, 0.631, -13.408], [3.778, 4.397, -13.407], [5.689, 2.516, -13.321], [1.866, 2.516, -13.316], [0.004, 6.289, -11.947], [3.775, 6.29, -11.598], [3.781, 2.514, -11.592], [5.621, 0.527, -11.465], [1.929, 0.529, -11.467], [1.933, 4.509, -11.464], [5.618, 4.51, -11.463], [0.003, 2.509, -11.442], [0.001, 0.112, -10.519], [0.003, 4.915, -10.521], [2.454, 6.29, -9.941], [5.095, 6.287, -9.942], [5.064, 1.672, -9.727], [-0.0, 6.286, -9.74], [2.489, 3.358, -9.723], [2.49, 1.674, -9.73], [5.06, 3.362, -9.725], [7.553, 3.734, -9.67], [-0.003, 1.295, -9.671], [3.774, 6.292, -9.07], [1.281, 6.293, -8.947], [6.268, 6.289, -8.949], [3.774, 1.347, -8.921], [3.774, 3.678, -8.915], [1.256, 3.692, -8.837], [6.296, 1.34, -8.839], [6.295, 3.688, -8.841], [1.256, 1.343, -8.844], [3.774, 0.02, -8.105], [3.775, 5.009, -8.112], [1.295, 5.017, -8.027], [6.264, 0.009, -8.033], [6.261, 5.014, -8.028], [1.289, 0.015, -8.035], [3.775, 2.511, -7.926], [1.234, 2.515, -7.894], [6.317, 2.516, -7.899], [5.021, 7.549, -7.157], [5.016, 5.033, -7.153], [0.0, 5.03, -7.141], [7.554, 7.556, -7.143], [2.527, 7.551, -7.156], [2.537, 5.034, -7.15], [5.035, 2.513, -7.064], [2.52, 2.516, -7.062], [7.549, 2.513, -7.03], [7.553, 6.293, -6.255], [5.024, 6.292, -6.256], [2.531, 6.295, -6.252], [5.027, 1.243, -6.219], [5.033, 3.783, -6.218], [2.53, 1.245, -6.218], [7.555, 1.24, -6.2], [2.522, 3.783, -6.217], [-0.001, 3.789, -6.202], [1.26, 6.295, -5.358], [6.293, 6.291, -5.354], [3.778, 6.292, -5.352], [3.779, 1.248, -5.328], [3.776, 3.788, -5.334], [1.266, 1.24, -5.328], [6.29, 1.244, -5.329], [6.292, 3.788, -5.327], [1.262, 3.786, -5.325], [6.291, 5.034, -4.447], [3.776, -0.007, -4.448], [1.263, 7.544, -4.45], [6.292, 7.547, -4.449], [3.778, 5.041, -4.448], [1.262, 5.04, -4.452], [1.261, 2.512, -4.446], [6.294, 2.517, -4.447], [3.776, 2.519, -4.448], [0.0, 0.0, -3.561], [0.0, 2.518, -3.561], [0.0, 5.036, -3.561], [2.518, 0.0, -3.561], [2.518, 2.518, -3.561], [2.518, 5.036, -3.561], [5.036, 0.0, -3.561], [5.036, 2.518, -3.561], [5.036, 5.036, -3.561], [0.0, 1.259, -2.67], [0.0, 3.777, -2.67], [0.0, 6.294, -2.67], [2.518, 1.259, -2.67], [2.518, 3.777, -2.67], [2.518, 6.294, -2.67], [5.036, 1.259, -2.67], [5.036, 3.777, -2.67], [5.036, 6.294, -2.67], [1.259, 6.294, -1.78], [1.259, 1.259, -1.78], [1.259, 3.777, -1.78], [3.777, 6.294, -1.78], [3.777, 1.259, -1.78], [3.777, 3.777, -1.78], [6.294, 6.294, -1.78], [6.294, 1.259, -1.78], [6.294, 3.777, -1.78], [1.259, 7.553, -0.89], [1.259, 2.518, -0.89], [1.259, 5.036, -0.89], [3.777, 7.553, -0.89], [3.777, 2.518, -0.89], [3.777, 5.036, -0.89], [6.294, 7.553, -0.89], [6.294, 2.518, -0.89], [6.294, 5.036, -0.89], [2.518, 5.036, 0.0], [2.518, 0.0, 0.0], [2.518, 2.518, 0.0], [5.036, 5.036, 0.0], [5.036, 0.0, 0.0], [5.036, 2.518, 0.0], [7.553, 5.036, 0.0], [7.553, 0.0, 0.0], [7.553, 2.518, 0.0], [2.518, 6.294, 0.89], [2.518, 1.259, 0.89], [2.518, 3.777, 0.89], [5.036, 6.294, 0.89], [5.036, 1.259, 0.89], [5.036, 3.777, 0.89], [7.553, 6.294, 0.89], [7.553, 1.259, 0.89], [7.553, 3.777, 0.89], [3.777, 3.777, 1.78], [3.777, 6.294, 1.78], [3.777, 1.259, 1.78], [6.294, 3.777, 1.78], [6.294, 6.294, 1.78], [6.294, 1.259, 1.78], [1.259, 3.777, 1.78], [1.259, 6.294, 1.78], [1.259, 1.259, 1.78], [3.777, 5.036, 2.67], [3.777, 7.553, 2.67], [3.777, 2.518, 2.67], [6.294, 5.036, 2.67], [6.294, 7.553, 2.67], [6.294, 2.518, 2.67], [1.259, 5.036, 2.67], [1.259, 7.553, 2.67], [1.259, 2.518, 2.67], [5.036, 2.518, 3.561], [5.036, 5.036, 3.561], [5.036, 0.0, 3.561], [7.553, 2.518, 3.561], [7.553, 5.036, 3.561], [7.553, 0.0, 3.561], [2.518, 2.518, 3.561], [2.518, 5.036, 3.561], [2.518, 0.0, 3.561], [0.007, 6.296, 4.451], [5.039, 1.255, 4.448], [5.038, 3.778, 4.446], [2.512, 6.293, 4.445], [5.036, 6.294, 4.447], [0.004, 3.78, 4.45], [2.515, 3.779, 4.45], [2.511, 1.259, 4.448], [0.008, 1.254, 4.451], [6.306, 6.292, 5.327], [6.311, 3.779, 5.329], [6.313, 1.254, 5.327], [3.755, 1.256, 5.326], [3.755, 6.299, 5.326], [3.76, 3.78, 5.332], [1.261, 3.781, 5.357], [1.268, 6.289, 5.359], [1.264, 1.26, 5.365], [6.304, 5.043, 6.211], [6.308, 2.518, 6.199], [6.309, 7.543, 6.206], [3.757, 2.516, 6.204], [3.756, 5.047, 6.213], [3.754, 7.549, 6.215], [1.27, 2.523, 6.265], [1.273, 5.04, 6.273], [1.27, 7.541, 6.263], [5.025, 2.518, 7.02], [5.029, 7.545, 7.033], [5.027, 5.047, 7.039], [0.002, 2.516, 7.135], [0.005, 5.054, 7.147], [0.01, 7.538, 7.146], [2.53, 5.042, 7.19], [2.528, 2.514, 7.177], [2.522, 7.551, 7.187], [5.034, 3.783, 7.856], [5.029, 1.256, 7.857], [5.046, 6.296, 7.905], [7.538, 1.225, 8.018], [7.539, 3.811, 8.016], [2.544, 1.262, 8.096], [2.541, 3.769, 8.093], [7.535, 6.296, 8.103], [2.55, 6.297, 8.127], [6.197, 1.241, 8.774], [6.203, 3.801, 8.774], [3.9, 1.265, 8.892], [3.9, 3.769, 8.887], [6.217, 6.298, 8.903], [3.894, 6.292, 8.906], [1.236, 1.256, 8.989], [1.235, 3.778, 8.988], [1.258, 6.296, 9.079], [6.061, 2.522, 9.537], [4.246, 2.517, 9.706], [5.898, 0.032, 9.708], [5.901, 5.008, 9.708], [4.229, 5.025, 9.718], [4.227, 0.007, 9.718], [1.045, 2.517, 9.779], [1.256, 4.962, 9.955], [1.26, 0.074, 9.957], [7.197, 2.518, 10.51], [3.116, 4.507, 11.433], [3.115, 0.532, 11.435], [7.028, 4.441, 11.457], [7.026, 0.605, 11.457], [1.287, 6.292, 11.558], [5.028, 2.513, 11.571], [5.094, 6.291, 11.581], [1.343, 2.517, 11.763], [5.066, 4.392, 13.32], [5.065, 0.636, 13.321], [3.174, 6.294, 13.382], [6.957, 6.294, 13.39], [3.201, 2.517, 13.397], [1.288, 4.407, 13.461], [1.289, 0.624, 13.462], [6.957, 2.517, 13.473], [1.28, 2.515, 15.354], [1.298, 6.294, 15.426], [5.081, 2.518, 15.417], [5.07, 6.293, 15.394], [3.205, 4.411, 15.33], [3.204, 0.622, 15.33], [6.926, 4.423, 15.345], [6.925, 0.609, 15.344], [3.177, 2.519, 17.264], [3.181, 6.295, 17.278], [6.959, 2.519, 17.264], [6.953, 6.295, 17.29], [1.292, 4.403, 17.264], [1.292, 0.632, 17.263], [5.066, 4.407, 17.28], [5.066, 0.628, 17.28], [1.298, 2.517, 19.171], [1.296, 6.292, 19.103], [5.069, 2.516, 19.134], [5.072, 6.294, 19.202], [3.159, 4.373, 19.21], [3.159, 0.661, 19.209], [6.971, 4.369, 19.212], [6.972, 0.665, 19.21]]}, "structure_relaxed_in_r2scan": {"lattice_angstrom": [[7.553, 0.0, 0.0], [0.0, 7.553, 0.0], [-2.468, -0.0, 34.602]], "species": ["Ir", "Ir", "Ir", "Ir", "Ir", "Ir", "Ir", "Ir", "V", "V", "V", "Ir", "Ir", "Ir", "Ir", "V", "C", "C", "C", "C", "C", "C", "C", "C", "C", "C", "C", "C", "C", "C", "C", "C", "C", "C", "C", "C", "C", "C", "C", "C", "C", "C", "C", "C", "C", "C", "C", "C", "C", "C", "C", "C", "C", "C", "C", "C", "C", "C", "C", "C", "C", "C", "C", "C", "C", "C", "C", "C", "C", "C", "C", "C", "C", "C", "C", "C", "C", "C", "C", "C", "C", "C", "C", "C", "C", "C", "C", "C", "C", "C", "C", "C", "C", "C", "C", "C", "C", "C", "C", "C", "C", "C", "C", "C", "C", "C", "C", "C", "C", "C", "C", "C", "C", "C", "C", "C", "C", "C", "C", "C", "C", "C", "C", "C", "C", "C", "C", "C", "C", "C", "C", "C", "C", "C", "C", "C", "C", "C", "C", "C", "C", "C", "C", "C", "C", "C", "C", "C", "C", "C", "C", "C", "C", "C", "C", "C", "C", "C", "C", "C", "C", "C", "C", "C", "C", "C", "C", "C", "C", "C", "C", "C", "C", "C", "C", "C", "C", "C", "C", "C", "C", "C", "C", "C", "C", "C", "C", "C", "C", "C", "C", "C", "C", "C", "C", "C", "C", "C", "C", "C", "C", "C", "C", "C", "C", "C", "C", "C", "C", "C", "C", "C", "C", "C", "C", "C", "C", "C", "C", "C", "C", "C", "C", "C", "C", "C", "Ir", "Ir", "Ir", "Ir", "V", "V", "V", "V", "Ir", "Ir", "Ir", "Ir", "Ir", "Ir", "Ir", "Ir", "V", "V", "V", "V", "Ir", "Ir", "Ir", "Ir", "Ir", "Ir", "Ir", "Ir", "Ir", "Ir", "Ir", "Ir", "V", "V", "V", "V", "Ir", "Ir", "Ir", "Ir"], "cartesian_positions_angstrom": [[7.55, 0.658, -13.57], [-0.004, 4.377, -13.57], [1.928, 6.294, -13.513], [5.623, 6.294, -13.51], [3.776, 0.651, -13.412], [3.776, 4.384, -13.412], [5.686, 2.517, -13.355], [1.863, 2.517, -13.359], [0.002, 6.294, -11.947], [3.778, 6.293, -11.619], [3.772, 2.517, -11.62], [5.596, 0.519, -11.475], [1.962, 0.517, -11.471], [1.962, 4.518, -11.472], [5.596, 4.515, -11.475], [0.003, 2.516, -11.406], [-0.0, 0.131, -10.54], [-0.0, 4.903, -10.541], [2.45, 6.293, -9.955], [5.102, 6.294, -9.956], [5.065, 1.666, -9.73], [-0.002, 6.294, -9.743], [2.488, 3.37, -9.73], [2.486, 1.666, -9.729], [5.068, 3.368, -9.729], [7.553, 3.732, -9.674], [0.002, 1.303, -9.674], [3.777, 6.29, -9.087], [1.282, 6.294, -8.956], [6.269, 6.298, -8.956], [3.776, 1.342, -8.924], [3.777, 3.693, -8.925], [1.258, 3.693, -8.843], [6.296, 1.34, -8.845], [6.297, 3.696, -8.84], [1.258, 1.339, -8.839], [3.778, 0.017, -8.114], [3.776, 5.014, -8.107], [1.282, 5.017, -8.038], [6.269, 0.02, -8.033], [6.272, 5.022, -8.035], [1.286, 0.015, -8.032], [3.781, 2.518, -7.942], [1.232, 2.518, -7.9], [6.318, 2.516, -7.903], [5.021, 7.553, -7.161], [5.025, 5.038, -7.16], [0.001, 5.036, -7.139], [7.553, 7.554, -7.14], [2.535, 7.555, -7.161], [2.527, 5.034, -7.161], [5.037, 2.517, -7.069], [2.52, 2.519, -7.076], [7.551, 2.52, -7.036], [7.554, 6.295, -6.248], [5.018, 6.296, -6.26], [2.535, 6.295, -6.265], [5.028, 1.248, -6.222], [5.026, 3.787, -6.224], [2.522, 1.253, -6.225], [7.553, 1.248, -6.205], [2.527, 3.785, -6.224], [0.002, 3.791, -6.202], [1.268, 6.29, -5.36], [6.287, 6.294, -5.358], [3.775, 6.296, -5.352], [3.774, 1.248, -5.337], [3.776, 3.785, -5.332], [1.262, 1.241, -5.331], [6.29, 1.242, -5.333], [6.289, 3.79, -5.333], [1.267, 3.792, -5.332], [6.291, 5.039, -4.452], [3.777, -0.001, -4.45], [1.262, 7.543, -4.452], [6.291, 7.548, -4.45], [3.777, 5.039, -4.451], [1.262, 5.039, -4.45], [1.261, 2.516, -4.451], [6.292, 2.516, -4.451], [3.776, 2.515, -4.449], [0.0, 0.0, -3.561], [0.0, 2.518, -3.561], [0.0, 5.036, -3.561], [2.518, 0.0, -3.561], [2.518, 2.518, -3.561], [2.518, 5.036, -3.561], [5.036, 0.0, -3.561], [5.036, 2.518, -3.561], [5.036, 5.036, -3.561], [0.0, 1.259, -2.67], [0.0, 3.777, -2.67], [0.0, 6.294, -2.67], [2.518, 1.259, -2.67], [2.518, 3.777, -2.67], [2.518, 6.294, -2.67], [5.036, 1.259, -2.67], [5.036, 3.777, -2.67], [5.036, 6.294, -2.67], [1.259, 6.294, -1.78], [1.259, 1.259, -1.78], [1.259, 3.777, -1.78], [3.777, 6.294, -1.78], [3.777, 1.259, -1.78], [3.777, 3.777, -1.78], [6.294, 6.294, -1.78], [6.294, 1.259, -1.78], [6.294, 3.777, -1.78], [1.259, 7.553, -0.89], [1.259, 2.518, -0.89], [1.259, 5.036, -0.89], [3.777, 7.553, -0.89], [3.777, 2.518, -0.89], [3.777, 5.036, -0.89], [6.294, 7.553, -0.89], [6.294, 2.518, -0.89], [6.294, 5.036, -0.89], [2.518, 5.036, 0.0], [2.518, 0.0, 0.0], [2.518, 2.518, 0.0], [5.036, 5.036, 0.0], [5.036, 0.0, 0.0], [5.036, 2.518, 0.0], [7.553, 5.036, 0.0], [7.553, 0.0, 0.0], [7.553, 2.518, 0.0], [2.518, 6.294, 0.89], [2.518, 1.259, 0.89], [2.518, 3.777, 0.89], [5.036, 6.294, 0.89], [5.036, 1.259, 0.89], [5.036, 3.777, 0.89], [7.553, 6.294, 0.89], [7.553, 1.259, 0.89], [7.553, 3.777, 0.89], [3.777, 3.777, 1.78], [3.777, 6.294, 1.78], [3.777, 1.259, 1.78], [6.294, 3.777, 1.78], [6.294, 6.294, 1.78], [6.294, 1.259, 1.78], [1.259, 3.777, 1.78], [1.259, 6.294, 1.78], [1.259, 1.259, 1.78], [3.777, 5.036, 2.67], [3.777, 7.553, 2.67], [3.777, 2.518, 2.67], [6.294, 5.036, 2.67], [6.294, 7.553, 2.67], [6.294, 2.518, 2.67], [1.259, 5.036, 2.67], [1.259, 7.553, 2.67], [1.259, 2.518, 2.67], [5.036, 2.518, 3.561], [5.036, 5.036, 3.561], [5.036, 0.0, 3.561], [7.553, 2.518, 3.561], [7.553, 5.036, 3.561], [7.553, 0.0, 3.561], [2.518, 2.518, 3.561], [2.518, 5.036, 3.561], [2.518, 0.0, 3.561], [0.011, 6.295, 4.452], [5.035, 1.256, 4.451], [5.036, 3.778, 4.451], [2.515, 6.294, 4.449], [5.033, 6.295, 4.45], [0.011, 3.779, 4.451], [2.514, 3.78, 4.451], [2.516, 1.256, 4.45], [0.01, 1.256, 4.45], [6.308, 6.293, 5.326], [6.314, 3.779, 5.328], [6.313, 1.254, 5.327], [3.759, 1.257, 5.335], [3.758, 6.294, 5.335], [3.759, 3.781, 5.334], [1.266, 3.781, 5.363], [1.27, 6.297, 5.362], [1.265, 1.253, 5.36], [6.305, 5.043, 6.212], [6.311, 2.516, 6.199], [6.306, 7.544, 6.212], [3.759, 2.52, 6.21], [3.764, 5.042, 6.223], [3.764, 7.547, 6.222], [1.264, 2.516, 6.256], [1.264, 5.046, 6.269], [1.266, 7.546, 6.271], [5.033, 2.518, 7.027], [5.032, 7.548, 7.054], [5.032, 5.039, 7.055], [0.003, 2.518, 7.136], [0.002, 5.047, 7.152], [0.002, 7.539, 7.153], [2.524, 5.039, 7.182], [2.521, 2.519, 7.165], [2.526, 7.548, 7.183], [5.033, 3.765, 7.876], [5.032, 1.271, 7.874], [5.042, 6.294, 7.92], [7.536, 1.231, 8.023], [7.538, 3.804, 8.024], [2.532, 1.26, 8.079], [2.536, 3.776, 8.081], [7.543, 6.293, 8.102], [2.548, 6.293, 8.119], [6.204, 1.248, 8.799], [6.206, 3.791, 8.799], [3.877, 1.267, 8.887], [3.879, 3.765, 8.89], [6.223, 6.297, 8.903], [3.884, 6.292, 8.909], [1.24, 1.254, 8.987], [1.243, 3.781, 8.987], [1.264, 6.294, 9.087], [6.144, 2.52, 9.582], [4.117, 2.515, 9.725], [5.898, 0.031, 9.71], [5.901, 5.008, 9.708], [4.216, 5.024, 9.719], [4.214, 0.008, 9.718], [1.085, 2.518, 9.774], [1.268, 4.964, 9.957], [1.268, 0.071, 9.957], [7.268, 2.518, 10.53], [3.083, 4.581, 11.428], [3.083, 0.452, 11.428], [7.052, 4.466, 11.453], [7.052, 0.569, 11.453], [1.26, 6.294, 11.614], [5.006, 2.518, 11.525], [5.135, 6.294, 11.607], [1.42, 2.517, 11.749], [5.076, 4.38, 13.321], [5.076, 0.654, 13.321], [3.198, 6.294, 13.42], [6.94, 6.294, 13.396], [3.215, 2.517, 13.45], [1.296, 4.416, 13.47], [1.296, 0.618, 13.471], [6.982, 2.517, 13.496], [1.295, 2.518, 15.316], [1.321, 6.294, 15.443], [5.095, 2.517, 15.411], [5.065, 6.294, 15.413], [3.227, 4.411, 15.342], [3.227, 0.623, 15.342], [6.939, 4.427, 15.351], [6.939, 0.607, 15.351], [3.194, 2.517, 17.282], [3.193, 6.294, 17.28], [6.97, 2.517, 17.276], [6.965, 6.294, 17.294], [1.307, 4.398, 17.268], [1.307, 0.636, 17.268], [5.081, 4.402, 17.273], [5.081, 0.632, 17.273], [1.307, 2.517, 19.196], [1.301, 6.294, 19.102], [5.081, 2.517, 19.158], [5.091, 6.294, 19.254], [3.172, 4.374, 19.211], [3.172, 0.66, 19.211], [6.995, 4.368, 19.214], [6.995, 0.666, 19.214]]}}], "notes_on_the_results": {"notes": ["the search could add or remove atoms at the chemical potentials given, as if from a reservoir, and the interface energy includes what that gained; had the two crystals been their only source, with pure elements left over, the same cells would give 4.85 J/m², or less if those elements reacted in turn"]}, "run_times": ["structure search with the learned potential PET-MAD, 4 runs (100 to 266 atoms): 491 to 1,340 s each on 16 vCPUs (Intel Xeon).", "r²SCAN relaxation in our DFT code (266 atoms): 545 s on 16 vCPUs (Intel Xeon).", "r²SCAN single point in our DFT code (266 atoms): 3,165 s on 16 vCPUs (Intel Xeon)."]}